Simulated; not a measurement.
{"title": "Diffusion of K through C49 TiSi₂, by Si vacancies", "series": ["Guests in C49 TiSi₂, on the Si site", "K in silicides, on a non-metal's site"], "method": "Plane-wave PAW DFT in our DFT code, in a neutral periodic cell of the ideal crystal, of fixed size, at 0 K, with no zero-point energy or spin–orbit coupling. The learned potential PET-OMat-S 1.0 proposed starting structures, and gives none of the values. r²SCAN relaxed them with quicker settings: a 2×2×2 k-mesh, a smearing of 0.2 eV, coarser grids, larger cores for a host's late metals, and plane waves that fade out around 390 eV. r²SCAN's energies are single points at those structures, on a 5×5×5 mesh (interpolated from a coarser one) with that cutoff at 390 eV and a search for lower electronic and magnetic states, and are extrapolated from a smearing of 0.1 eV to none. PBEsol, RPBE and optB86b-vdW gave single points on the coarse mesh, with spin only where r²SCAN has moments and with those structures stretched to each one's own lattice, and take r²SCAN's correction for the mesh.", "search": "The potential found 24 forms and tried 59 paths between them. r²SCAN then made 18 relaxations, screened the saddles that could matter by single points, and made 9 climbing-image elastic bands, from bent starts. No saddle's vibrations were calculated. The search allows one vacancy, within 4.8 Å of the guest, and at most one host atom on a wrong site, so it leaves out clusters of vacancies. This is diffusion through the perfect lattice, while in a real film grain boundaries are often much faster.", "definitions": "The migration barrier is the highest saddle of the lowest path found on which the guest can travel without end, over the defect's lowest form. The pair has to travel as a whole, so the vacancy must also get round the guest, or leave it and come back. A binding energy is positive where the two attract. The activation energies are the highest saddle over the lone guest on its site, with and without the cost of making the vacancy, and hold at low temperature while few guests are paired. But where a vacancy costs less than the binding energy, most guests on these sites are paired in equilibrium, so the one with equilibrium vacancies counts from the pair, and equals the migration barrier. Clusters aren't allowed for. A guest that prefers another sort of site has to pay that difference too. A removed host atom goes to a reservoir at either of two limits. Each is where the host meets that pure element (hexagonal close-packed Ti; diamond-cubic Si) or, if that comes first, where the other element's vacancies cost nothing. Each method has its own limits, which are named as in r²SCAN. These are outer bounds, which ignore antisites, the host's other compounds and any that the guest would form. A relaxation volume is by how much the defect would swell the crystal at a fixed shape (which the bulk modulus also assumes), and directions are on the conventional cell's three axes.", "known_errors": "Against measurements, the main method's activation energies with equilibrium vacancies, taken at a pure element's chemical potential or midway between the two and not at these records' narrower limits, were 51% off on average (2.25 eV, and at worst 101% too high, for Mo in MoSi₂) for 10 cases in TiC, ZrC, NbC, NiAl, MoSi₂, TiSi₂, CoSi₂ and TiN, and 9 were too high. That misses our mark for the values. The other functionals erred alike. The cell's size and the search's limits explain a part. The rest, which wasn't tested, is probably that real samples are off stoichiometry, and diffuse by clusters of defects or along boundaries. So diffusion in a real film may be many decades faster. The barrier wasn't checked apart from the other terms. In tests, a final mesh 1.6 times as dense moved 9 barriers by 0.01 eV on average (0.4% of their size, and 0.03 eV at most), and 21 vacancies' formation energies by 0.03 eV on average (1.4% of their size, and 0.13 eV at most). Cells of twice the size moved 14 barriers by 0.09 eV on average (3.0% of their size, and 0.39 eV at most), and 12 vacancies' formation energies by 0.07 eV on average (2.3% of their size, and 0.29 eV at most). VASP in our DFT code's place moved 7 barriers by 0.01 eV on average (0.3% of their size, and 0.02 eV at most), and 4 vacancies' formation energies by 0.01 eV on average (0.3% of their size, and 0.02 eV at most). The search can miss a lower path or form. Of 53 routes that a test searched again, twice as hard and with other potentials, 4 ended with a saddle or a resting form over 0.1 eV lower, and 2 with one that much higher, by up to 23% of the barrier. Binding energies are less sure in proportion. The denser mesh moved 7 of them by 0.03 eV on average (9% of their size, and 0.06 eV at most), and the larger cells moved 10 by 0.04 eV (10%, and 0.14 eV at most).", "host": {"name": "C49 TiSi₂", "structure": "ZrSi₂ type (C49)", "space_group": "Cmcm (63)", "r²SCAN lattice constants, Å": [3.527, 13.514, 3.565], "r²SCAN bulk modulus, GPa": 139, "supercell": "120 sites, at least 13.2 Å from their images", "formation energy, eV per atom": {"r²SCAN": -0.55, "PBEsol": -0.67, "RPBE": -0.52, "optB86b-vdW": -0.57}, "r²SCAN mean Bader charges, e": {"Ti": 1.25, "Si": -0.62}, "r²SCAN chemical potentials, in eV from the pure elements'": {"Ti-rich (where Si vacancies cost nothing)": {"Ti": -0.25, "Si": -0.71}, "Si-rich": {"Ti": -1.66, "Si": 0.0}}}, "values": {"migration barrier, eV": {"r²SCAN": 2.09, "PBEsol": 2.02, "RPBE": 1.91, "optB86b-vdW": 1.91}, "vacancy's formation energy, eV": {"against pure Si": {"r²SCAN": 0.71, "PBEsol": 1.14, "RPBE": 0.69, "optB86b-vdW": 0.88}, "Ti-rich (where Si vacancies cost nothing)": {"r²SCAN": 0.0, "PBEsol": 0.14, "RPBE": 0.0, "optB86b-vdW": 0.03}, "Si-rich": {"r²SCAN": 0.71, "PBEsol": 1.14, "RPBE": 0.69, "optB86b-vdW": 0.88}}, "activation energy with equilibrium vacancies, eV": {"Ti-rich (where Si vacancies cost nothing)": {"r²SCAN": 2.09, "PBEsol": 2.02, "RPBE": 1.91, "optB86b-vdW": 1.91}, "Si-rich": {"r²SCAN": 2.09, "PBEsol": 2.02, "RPBE": 1.91, "optB86b-vdW": 1.91}}, "binding energy of the lowest pair, eV": {"r²SCAN": 1.71, "PBEsol": 1.67, "RPBE": 1.57, "optB86b-vdW": 1.65}, "activation energy at a fixed concentration of vacancies, eV": {"r²SCAN": 0.39, "PBEsol": 0.34, "RPBE": 0.34, "optB86b-vdW": 0.26}, "the path's highest hop that moves the guest": {"in which": "an atom of Si moves 2.35 Å and the guest moves 1.27 Å", "its top over the lowest pair, eV": {"r²SCAN": 2.09, "PBEsol": 2.02, "RPBE": 1.91, "optB86b-vdW": 1.91}}, "directions": "That barrier is for travel along [1 0 0] or any equivalent. A vacancy that goes further than 4.8 Å from the guest wasn't tried, and might open more directions at that barrier.", "migration barrier within the (0 1 0) plane or any equivalent (an upper bound), eV": {"r²SCAN": 2.13, "PBEsol": 2.21, "RPBE": 1.97, "optB86b-vdW": 2.1}, "migration barrier in all three dimensions (an upper bound), eV": {"r²SCAN": 3.49, "PBEsol": 3.39, "RPBE": 3.2, "optB86b-vdW": 3.31}, "agreement": "r²SCAN, PBEsol, RPBE and optB86b-vdW put the migration barrier from 1.91 to 2.09 eV, a spread of 9% of r²SCAN's value."}, "rates": {"about": "Each is log₁₀ of a rate in s⁻¹, as ν exp(−E/kT) with that functional's energy. ν is 6.8 THz, the frequency in a sine-shaped well of the limiting hop's r²SCAN height, length and mass. That leaves out the entropy and the number of equivalent hops, which can add two or more decades, and an error of 0.1 eV is 0.75 decades at 400 °C.", "one pair's passages over the highest saddle": {"100 °C": {"r²SCAN": -15.4, "PBEsol": -14.4, "RPBE": -12.9, "optB86b-vdW": -13.0}, "400 °C": {"r²SCAN": -2.8, "PBEsol": -2.3, "RPBE": -1.4, "optB86b-vdW": -1.5}, "800 °C": {"r²SCAN": 3.0, "PBEsol": 3.4, "RPBE": 3.9, "optB86b-vdW": 3.9}}}, "the lowest form, in r²SCAN": {"form": "The guest lies off the sites, 1.25 Å from the nearest. Empty sites: Si (1.3 Å from the guest), Si (1.3 Å from the guest).", "guest's nearest atoms' distances, Å": {"Ti": [2.59, 2.59], "Si": [2.86, 2.86, 2.87, 2.87, 2.92, 2.92]}, "guest's Bader charge, e": 0.52, "guest's Bader volume, Å³": 14.2, "guest's moment, μB": 0.0, "relaxation volume, Å³": 9.2, "atoms around the guest (x y z from it, Å)": "Ti -0.99 -2.17 1.01; Ti 0.99 2.17 -1.01; Si 2.71 0.02 -0.91; Si -2.71 -0.02 0.91; Si 0.91 0.04 -2.73; Si -0.91 -0.04 2.73; Si 0.85 -2.65 -0.87; Si -0.85 2.65 0.87; Ti 2.69 -2.03 0.87; Ti -2.70 2.03 -0.87; Ti 0.86 2.02 2.72; Ti -0.86 -2.02 -2.72"}, "the highest saddle, in r²SCAN": {"on a hop in which": "an atom of Si moves 2.35 Å and the guest moves 1.27 Å", "guest's nearest atoms' distances, Å": {"Si": [2.69, 2.75, 2.75, 2.8, 3.04, 3.1, 3.15, 3.22, 3.27], "Ti": [2.71, 2.84, 2.86, 2.89]}, "guest's Bader charge, e": 0.49, "guest's Bader volume, Å³": 13.2, "guest's moment, μB": 0.0, "relaxation volume, Å³": 14.1, "atoms around the guest (x y z from it, Å)": "Si 1.78 -0.04 -2.02; Ti 1.73 2.08 -0.11; Si 1.43 -0.22 2.34; Si -1.90 -0.12 1.99; Si -2.01 -0.04 -1.94; Ti -0.16 -2.19 1.80; Ti -2.01 2.04 -0.08; Ti -0.14 -2.13 -1.96; Si -0.13 2.49 1.73; Si 1.57 -2.67 -0.07; Si -0.15 2.55 -1.85; Si -1.86 -2.62 -0.07; Si 3.27 -0.04 0.01"}, "path": {"about": "Energies here are r²SCAN's with the quicker settings, over form A, which is the lowest with the final ones. These hops can be repeated without end, and each round advances the guest by 1.76 Å along [1 0 0] on average.", "forms": {"A": {"energy, eV": 0.0, "form": "The guest lies off the sites, 1.25 Å from the nearest. Empty sites: Si (1.3 Å from the guest), Si (1.3 Å from the guest)."}, "B": {"energy, eV": 2.04, "form": "The guest is on a site of Si, 0.06 Å from its centre. Empty site: Si (3.6 Å from the guest)."}}, "hops": [{"from": "A", "to": "B", "in which": "an atom of Si moves 2.35 Å and the guest moves 1.27 Å", "top, eV": 2.08}, {"from": "B", "to": "A", "in which": "an atom of Si moves 2.35 Å and the guest moves 1.27 Å", "top, eV": 2.08}]}, "run_times": ["r²SCAN relaxation of the perfect supercell, in our DFT code (120 atoms): 64 s on 16 vCPUs (AMD EPYC).", "r²SCAN single points at the full cutoff, on the fine mesh with a search for lower electronic states, and on the coarse mesh, in our DFT code, 8 runs (119 to 120 atoms): 25 to 35 s each on one H100.", "single points in PBEsol, RPBE, optB86b-vdW, in our DFT code, 4 runs (119 to 120 atoms): 9 to 33 s each on one H100.", "relaxations of a reference crystal or molecule in each functional, in our DFT code, 8 runs (2 to 8 atoms): 5 to 69 s each on 8 vCPUs (AMD EPYC).", "a search for forms and paths with the learned potential PET-OMat-S 1.0, which only proposes structures (119 atoms): 384 s on 8 vCPUs (AMD EPYC).", "a stretch of the search for the lowest path, which is many r²SCAN relaxations and elastic bands, in our DFT code (119 atoms): 167 s on one H100.", "a search for single sites' forms with the learned potential PET-OMat-S 1.0, which only proposes structures, 2 runs (119 to 120 atoms): 89 to 196 s each on 4 vCPUs (AMD EPYC, Intel Xeon).", "r²SCAN relaxations of one site, in our DFT code, 2 runs (119 to 120 atoms): 139 to 323 s each on 8 vCPUs (AMD EPYC, AMD EPYC 9755)."]}